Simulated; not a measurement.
{"property": "adsorption energy", "adsorbate": "tBuOH", "adsorbate_name": "tert-butanol", "adsorbate_formula": "C4H10O", "surface": "bare monoclinic HfO₂(-111)", "series": ["Adsorption of water and the alcohols, ROH, on bare monoclinic HfO₂(-111), changing the group R", "Adsorption of tBuOH on bare oxides, changing the oxide", "Adsorption of tBuOH on monoclinic HfO₂(-111), changing how the surface is ended"], "definition": "The energy of the slab with one adsorbate, less those of the relaxed clean slab and the free adsorbate, so that a negative one means binding. It has no zero-point, thermal or spin–orbit term.", "method": "Plane-wave PAW DFT, with a dipole correction and Gaussian smearing of 0.01 eV, extrapolated to none. r²SCAN+rVV10 relaxed the slabs at a cutoff of 570 eV with the Γ point. rev-vdW-DF2, RPBE-D3, HSE06-D3 and ωB97M-V are self-consistent single points on those structures, at 510 eV (570 for ωB97M-V). D3 is the dftd3 library's, with zero damping for RPBE and Becke–Johnson damping for HSE06. The free adsorbate is in a box, at Γ, relaxed from a conformer that the learned potential OrbMol chose. The DFT code's cutoffs are the middle of a smooth edge, and its single points have its search for lower electronic states. The slab's runs have no spin, and that with the adsorbate was tested for a magnetic state.", "slab": "The slab was cut from the bulk crystal, with 3 trilayers, of which the lowest is held. Its back is bare and relaxed. Its cell has 72 O and 36 Hf, and one adsorbate on one side, which is 0.76 per nm².", "search": "The learned potential PET-MAD with D3 and another learned potential proposed poses from 240 starts and 48 further moves. DFT took a few steps in 13 trials, and went on to relax 6. The search was for the whole molecule, and didn't look for its reactions, whose products may lie much lower. Starts were put in contact, so a barrier may lie between the gas and a structure here.", "known_errors": "Against 25 measured energies of small molecules on bare MgO, TiO₂ and ZnO, r²SCAN+rVV10 passed our check. It missed them by 0.12 eV on average (20% of their mean), always binding too strongly, and changes between like cases by 0.08 eV (23%). The other methods' errors in the energies were 9% in rev-vdW-DF2, 17% in RPBE-D3, 24% in HSE06-D3 and 19% in ωB97M-V. In 76 adsorptions of molecules on silicon and, less often, its oxide and nitride, mostly weak ones, the mean differences from our values corrected to CCSD(T) were 8% (0.05 eV) for r²SCAN+rVV10, 10% for rev-vdW-DF2, 12% for ωB97M-V, 15% for RPBE-D3 and 17% for HSE06-D3. In 70 random cases, two searches that were at least as thorough as this one differed by over 0.05 eV in five (by up to 1.2 eV, or about 50%), and in a sixth only one of them found a minimum with the molecule whole. So a lower structure is missed in a few per cent or more. In 25 cases, 1.3 to 2 times the area moved the energy by 0.02 eV on average (1%), and 0.19 at most. In 27 cases on nine crystalline faces, a slab half as thick again moved it by 0.01 eV on average (1%) and 0.08 at most, but on rutile TiO₂(110) the thickness moved it by up to 0.3 eV (12%).", "adsorption_energy_eV": {"r²SCAN+rVV10": -1.7, "rev-vdW-DF2": -1.48, "RPBE-D3": -1.35, "HSE06-D3": -1.72, "ωB97M-V": -1.74}, "agreement": "The 5 functionals agree on the sign. They span 0.39 eV, or 23% of r²SCAN+rVV10's value.", "lower_product_from_another_start": {"about": "So in r²SCAN+rVV10 the whole adsorbate is at best metastable. The barrier to this wasn't calculated and may be high, and other products may lie lower.", "binding": "It is split into C4H9O (bonded to the surface's Hf) and H (bonded to the surface's O). Within the adsorbate 1 O–H bond opened.", "energy_from_the_same_zero_eV": {"r²SCAN+rVV10": -1.98, "rev-vdW-DF2": -1.67, "RPBE-D3": -1.52, "HSE06-D3": -1.98, "ωB97M-V": -2.06}}, "log10_of_the_desorption_rate_per_s": {"about": "Only an estimate, which takes the binding energy for the barrier. Its prefactor of 1e16 per second is assumed, and could be off by two or three powers of ten. Each 0.1 eV of error in the energy is about another, and r²SCAN+rVV10 mostly binds too strongly, so the true rate is probably higher, and may lie outside the range. A reaction may come first.", "150 °C": {"r²SCAN+rVV10": -4, "range_over_the_functionals": [-5, 0]}, "300 °C": {"r²SCAN+rVV10": 1, "range_over_the_functionals": [1, 4]}}, "in_r²SCAN+rVV10": {"geometry": {"about": "A bond here is a distance within 0.4 Å of the sum of two covalent radii, or 0.3 Å with H.", "binding": "Its O is bonded to 1 Hf of the surface. It donates 1 hydrogen bond.", "bonds_to_the_surface": {"adsorbate O (which had bonds to 1 C and 1 H) to surface Hf (which had bonds to 6 O)": {"ang": [2.2], "bond_index_ICOBI": [0.43]}}, "hydrogen_bonds_ang": [{"adsorbate O–H···O": 1.5}], "height_of_its_lowest_O_over_the_outermost_O_ang": 0.67, "its_most_changed_bonds_free_and_adsorbed_ang": {"O–H": [[0.962, 1.045]], "C–O": [[1.438, 1.454]]}, "angles_free_and_adsorbed_deg": {"at its bonded O": [[107.7], [112.0]]}, "largest_move_in_the_slab_but_for_H_ang": {"O": 0.41}, "shortest_distance_to_its_periodic_images_ang": 7.88}, "parts_of_the_energy_eV": {"straining_the_slab": 0.53, "straining_the_adsorbate": 0.21, "joining_the_two_in_those_shapes": -2.44}, "rVV10's_term_within_the_whole_eV": -0.43, "bader_charges_e": {"net_on_the_adsorbate's_atoms": 0.0, "at_its_closest_bonds_before_and_after": {"adsorbate O (which had bonds to 1 C and 1 H)": [-1.11, -1.24], "surface Hf (which had bonds to 6 O)": [2.69, 2.73]}}, "dipole_of_the_free_adsorbate_debye": 1.57, "shift_of_the_vacuum_level_on_adsorption_eV": -0.62, "structure": {"about": "In Å, from the slab's nearest atom, with z along the outward normal.", "cell_ang": [[11.87, 0.0, 0.0], [-4.945, 11.033, 0.0], [0.0, 0.0, 30.0]], "adsorbate": ["C 2.19 3.68 2.18", "C 1.71 2.24 2.03", "C 0.53 1.96 2.95", "C 2.84 1.24 2.26", "O 1.22 2.11 0.67", "H 2.49 3.87 3.22", "H 1.41 4.39 1.92", "H 3.06 3.85 1.55", "H -0.28 2.66 2.75", "H 0.16 0.94 2.78", "H 0.83 2.05 3.99", "H 2.51 0.24 2.00", "H 3.71 1.51 1.65", "H 3.14 1.25 3.31", "H 0.72 1.21 0.52"], "nearest_atoms_of_the_slab": ["O 0.00 0.00 0.00", "Hf 1.61 2.90 -1.35", "O -0.41 2.34 -1.35", "O 3.63 2.51 -0.68", "O 2.88 -1.07 -0.45", "O 2.03 0.92 -1.95", "Hf -1.61 0.72 -0.98", "Hf 1.04 -0.99 -1.47", "Hf 4.70 4.40 -0.95", "Hf 4.09 0.47 -1.19", "O 0.48 4.67 -1.03", "O 3.55 6.29 -0.46", "O 0.60 7.21 0.00", "O 6.22 3.55 -0.02", "O -0.70 -0.22 -2.48", "O 6.12 1.03 -1.13", "O 2.79 4.48 -2.13", "O -2.72 2.61 -0.44", "Hf 1.68 6.36 -1.43", "Hf -1.53 4.12 -1.22"]}}, "orbital_levels_from_the_vacuum_eV": {"about": "A thin slab's edges differ from a thick crystal's, and may be those of either face. An empty level within 1.2 eV of the vacuum is left out.", "r²SCAN+rVV10": {"clean_slab_over_the_whole_zone": {"highest_filled": -6.84, "lowest_empty": -2.36}, "free_adsorbate": {"highest_filled": -6.47}, "clean_slab_on_the_mesh": {"highest_filled": -6.86, "lowest_empty": -2.3}, "with_the_adsorbate_on_the_mesh": {"highest_filled": -6.25, "lowest_empty": -1.69, "shares_of_those_on_the_adsorbate": [0.0, 0.01]}}, "HSE06": {"clean_slab_over_the_whole_zone": {"highest_filled": -7.52, "lowest_empty": -1.91}, "free_adsorbate": {"highest_filled": -7.39}, "with_the_adsorbate_on_the_mesh": {"highest_filled": -6.94, "lowest_empty": -1.28, "shares_of_those_on_the_adsorbate": [0.0, 0.06]}}}, "runs_below": "They are those on the slab with its adsorbate, and any that ran out of memory. The references' had like inputs, and are left out with their warnings. The first steps were stopped after six on purpose, which the DFT code can call a failure.", "run_times": ["relaxations with a learned potential, and not DFT (123 atoms): 41 s on one shared H100.", "search for poses with the learned potential PET-MAD-S 1.6.0 and D3 (123 atoms): 1,782 s on 16 vCPUs (AMD EPYC).", "r²SCAN+rVV10 first steps from several poses in the DFT code, 4 runs (123 atoms): 258 to 1,099 s each on 8 vCPUs (AMD EPYC, Intel Xeon).", "r²SCAN+rVV10 relaxation, 6 runs (123 atoms): 233 to 787 s each on 8 vCPUs (AMD EPYC, Intel Xeon).", "run in the DFT code that needed more memory, 4 runs: 451 to 1,601 s each on 8 vCPUs (AMD EPYC, Intel Xeon).", "r²SCAN+rVV10 single point, 2 runs (123 atoms): 127 to 416 s each on 16 vCPUs (AMD EPYC, Intel Xeon).", "r²SCAN+rVV10 single point (123 atoms): 392 s on 8 vCPUs (AMD EPYC).", "rev-vdW-DF2 and RPBE single points, 2 runs (123 atoms): 57 to 117 s each on 8 vCPUs (AMD EPYC, Intel Xeon).", "HSE06 single point, 2 runs (123 atoms): 930 to 1,572 s each on 8 vCPUs (AMD EPYC, Intel Xeon).", "ωB97M-V single point, 2 runs (123 atoms): 1,789 to 2,808 s each on 16 vCPUs (AMD EPYC, Intel Xeon)."]}